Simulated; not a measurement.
{"formula": "Cu4HfS4", "space_group": "I-42m", "property": "electric field gradients and quadrupole couplings", "method": {"name": "r²SCAN", "program": "dft", "known_error": "In our tests on 74 crystals, 83 quadrupole couplings of various elements lay typically 10% from the measured ones, and within 25% four times in five, though small ones can be far off."}, "notes": ["The gradients are for atoms at rest. Vzz is the tensor's principal value of largest size. A coupling is the size of eQVzz/h, for the isotope's tabulated quadrupole moment Q (Stone, IAEA, INDC(NDS)-0833, 2021). A site's number counts its element's sites in the structure's order.", "Spin–orbit coupling is left out, which can move the gradients at and beside Hf. In our tests it moved some heavy elements' by next to nothing, and Bi's in Bi₂Se₃ by over half.", "The remaining notes are on the crystal's structure and ground state.", "r²SCAN puts Cu's and Ag's filled d levels too high, so such a compound's gap is typically 0.6 to 1.1 eV too narrow, and can close."], "values": {"sites": {"Cu1": {"Vzz_1e21_V_per_m2": 0.129, "asymmetry": 0.51, "Vzz_axis": "along c", "isotope": "63Cu", "quadrupole_coupling_size_MHz": 0.689, "highest_NQR_line_MHz": 0.359}, "Cu2": {"Vzz_1e21_V_per_m2": -2.31, "asymmetry": 0.25, "Vzz_axis": "at right angles to c", "isotope": "63Cu", "quadrupole_coupling_size_MHz": 12.3, "highest_NQR_line_MHz": 6.21}, "Hf": {"Vzz_1e21_V_per_m2": 3.17, "asymmetry": 0.0, "isotope": "177Hf", "quadrupole_coupling_size_MHz": 259, "highest_NQR_line_MHz": 55.4}, "S": {"Vzz_1e21_V_per_m2": -2.32, "asymmetry": 0.04, "isotope": "33S", "quadrupole_coupling_size_MHz": 3.89, "highest_NQR_line_MHz": 1.95}}}, "structure": {"cell": {"a": 5.525, "c": 10.73}, "sites": [["Cu", "4c", 0, 0.5, 0], ["Cu", "4e", 0, 0, 0.2596], ["Hf", "2a", 0, 0, 0], ["S", "8i", 0.2501, 0.2501, 0.3724]], "relaxed_in": "r²SCAN", "starting_structure": "a calculated one from the Alexandria database"}, "ground_state": {"method": "r²SCAN", "program": "dft", "energy_above_hull_meV_per_atom": 57, "magnetic_order": "none"}, "notes_on_the_results": {"notes": ["By Löwdin's projections, Cu1's d orbitals hold 9.77 electrons, and dxy + dx²−y² − (dxz + dyz)/2 − dz² is −0.02, with z along the axis of Vzz; Cu2's d orbitals hold 9.79 electrons, and dxy + dx²−y² − (dxz + dyz)/2 − dz² is −0.03, with z along the axis of Vzz. These counts move charge from anions to cations, so they compare only between sites with like neighbours, and to about 0.03 electron. A positive imbalance makes Vzz more positive, but uneven p orbitals, which aren't counted, often outweigh it."]}, "run_times": {"this_property": ["r²SCAN single point with electric field gradients (9 atoms, 245 k-points): 15 s on 4 vCPUs (AMD EPYC).", "r²SCAN single point (9 atoms, 245 k-points): 16 s on 4 vCPUs (AMD EPYC).", "Together these used 2.1 vCPU-minutes."]}}